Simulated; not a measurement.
{"formula": "IrSbSe", "space_group": "P2_1/c", "property": "relaxed structure and formation energy", "method": {"name": "r²SCAN", "program": "our DFT code", "known_error": "On compounds other than oxides and halides in our tests, it missed measured formation enthalpies by 0.06 eV per atom and volumes by 1.6% on average. Its competing phases and elements may have used any of our builds. Put on one zero, their energies agreed within 0.13 meV per atom in nine of ten, but about one magnetic run in fifty ended in another state."}, "notes": ["A learned potential took the relaxation's first steps, and DFT finished it. No distortion of lower symmetry was looked for, except any that an order of spins or orbitals brings, so the crystal may be unstable against one.", "The values with spin–orbit coupling rest on a further run, with no atom moved. All the others leave it out. In our tests on six compounds, our DFT code and VASP differed by 0.01 eV per atom on average in the coupling's effect on the formation energy.", "The hull is built from a list of measured and predicted phases of these elements, in the same method. Most of those were relaxed by a learned potential and then loosely by DFT, which in a few left the potential's cell as it was.", "In our tests the cohesive energies of 22 transition metals missed by 0.4 eV per atom on average, and a compound carries its elements' errors in proportion.", "The formation energy is relative to fcc Ir, rhombohedral Sb and trigonal Se."], "caution": "Some of these results are doubtful; see the notes after them.", "structure": {"cell": {"a": 6.442, "b": 6.227, "c": 6.439, "beta": 104.08}, "sites": [["Ir", "4e", 0.2437, 0.0035, 0.2463], ["Sb", "4e", 0.357, 0.6278, 0.1413], ["Se", "4e", 0.1437, 0.1264, 0.8529]], "relaxed_in": "r²SCAN", "before_relaxation": {"source": "a calculated one from the Alexandria database", "space_group": "P2_1/c", "cell": {"a": 6.485, "b": 6.264, "c": 6.482, "beta": 103.89}, "sites": [["Ir", "4e", 0.2431, 0.0045, 0.2463], ["Sb", "4e", 0.3577, 0.6286, 0.141], ["Se", "4e", 0.1431, 0.1265, 0.8543]]}}, "values": {"formation_energy_eV_per_atom": -0.526, "energy_above_hull_meV_per_atom": 21, "cohesive_energy_eV_per_atom": 4.59, "band_gap_eV": 0.45, "gap_is_direct": false, "least_direct_gap_eV": 1.02, "density_g_per_cm3": 10.42, "volume_Å3_per_atom": 20.88, "magnetic_order": "none", "formation_energy_with_spin_orbit_eV_per_atom": -0.515, "band_gap_with_spin_orbit_eV": 0.44, "least_direct_gap_with_spin_orbit_eV": 0.93, "dimensions_of_bonding": 3, "is_polar": false, "nearest_neighbours_Å": {"Ir–Se": 2.53, "Ir–Sb": 2.59}, "neighbours": {"Ir": "3 Se (1 at 2.53, 1 at 2.55 and 1 at 2.57 Å) and 3 Sb (1 at 2.59, 1 at 2.60 and 1 at 2.61 Å)", "Sb": "3 Ir (1 at 2.59, 1 at 2.60 and 1 at 2.61 Å) and 1 Se at 2.68 Å [2 more Se at 3.55 to 3.58 Å]", "Se": "3 Ir (1 at 2.53, 1 at 2.55 and 1 at 2.57 Å) and 1 Sb at 2.68 Å [SeIr₃Sb tetrahedron, angles 98 to 121°]"}, "shortest_distances_of_other_pairs_Å": {"Sb–Sb": 3.3, "Ir–Ir": 3.88}, "lowest_mixture_of_other_formulas": [{"formula": "IrSb2", "space_group": "P2_1/c", "share_of_atoms": 0.5, "formation_energy_eV_per_atom": -0.434, "structure_is_from": "the Materials Project"}, {"formula": "IrSe2", "space_group": "Pnma", "share_of_atoms": 0.5, "formation_energy_eV_per_atom": -0.416, "structure_is_from": "the Materials Project"}], "energy_above_that_mixture_meV_per_atom": -100}, "measured": ["Measured on IrSbSe (pyrite type, P213): density 11.04 g/cm³ (298 K, ordered, X-ray density)."], "notes_on_the_results": {"notes": ["With a gap as narrow as this crystal's, r²SCAN can put the wrong valley lowest, as it does in Ge.", "Through its 3 Se, Ir shares an edge with 1 Ir, and corners with 4 Ir (Ir–Se–Ir 121°). That count leaves out Sb.", "The crystal lies 21 meV per atom above another structure of this formula, one built by analogy with a form of IrSbS, in space group Pca2_1. That structure has a formation energy of −0.547 eV per atom and 20.1 Å³ per atom, and is listed with 12 atoms in its primitive cell. On its own mesh of k-points, that structure's gap is 1.2 eV in r²SCAN.", "Another structure of this formula, one from the Materials Project in space group P2_13, lies 19 meV per atom below the crystal.", "No moments survive from a start with parallel spins.", "The band gap is indirect, from a point near k = (0.36, 0, −0.37) to the zone-boundary point k = (0.5, 0.5, −0.5). The least direct gap lies at a point near k = (0.32, 0.22, −0.32). Here k is in the reciprocal axes of the conventional cell.", "In r²SCAN, a gap as narrow as this crystal's is often half the real one, or less."]}, "run_times": {"relaxation_and_ground_state": ["The learned potential PET-MAD, first guess at the structure, which DFT may not use (12 atoms): 11 s on 4 vCPUs (AMD EPYC).", "Our DFT code, r²SCAN single point, 4 runs (12 atoms): from 12 s (48 k-points) to 31 s (192 k-points) on 4 vCPUs (AMD EPYC), summing to 85 s.", "Our DFT code, r²SCAN relaxation (12 atoms, 80 k-points, 7 steps): 11 s on 16 vCPUs (AMD EPYC).", "Our DFT code, r²SCAN single point with band energies (12 atoms, 90 k-points, bands at 180 k-points): 18 s on 16 vCPUs (AMD EPYC).", "Our DFT code, r²SCAN single point with band energies (12 atoms, 90 k-points, bands at 30 k-points): 21 s on 4 vCPUs (AMD EPYC).", "Our DFT code, r²SCAN+SOC single point with band energies (12 atoms, 48 k-points, bands at 16 k-points): 17 s on 16 vCPUs (AMD EPYC).", "Together these used 20 vCPU-minutes."]}}